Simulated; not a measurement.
{"formula": "Cu2CdGeTeS3", "space_group": "Cm", "property": "point defect", "of": {"defect": "F on S's site", "site": ["S", "2a", 0.8784, 0, 0.7346]}, "method": {"name": "HSE06 supercell at one k-point, with the atoms held where r²SCAN left them after a search in PBEsol, and corrected for its size", "program": "VASP 6.6.1, with our DFT code for the band gap and the permittivities, and pydefect 0.10.1 for the correction"}, "notes": ["VASP then ran HSE06 on three of the defect's structures and on the perfect cell, with the atoms held. Those are the states that were stable in r²SCAN or might become so, and the hybrid hasn't tested any other charge. The valence-band top is the perfect cell's highest level, moved by r²SCAN's step from its k-point to the true top, and the gap of 1.2 eV is HSE06's by our DFT code. These values leave out spin–orbit coupling, which hardly changes the ground state's gap.", "Only the nearest neighbours are listed, so longer bonds may be left out.", "The remaining notes are on the crystal's structure and ground state.", "r²SCAN puts Cu's and Ag's filled d levels too high, so such a compound's gap is typically 0.6 to 1.1 eV too narrow, and can close."], "caution": "Some of these results are doubtful; see the notes after them.", "structure": {"cell": {"a": 8.033, "b": 7.992, "c": 6.672, "beta": 125.58}, "sites": [["Cu", "4b", 0, 0.2234, 0], ["Cd", "2a", 0.4881, 0, 0.4547], ["Ge", "2a", 0.9656, 0, 0.4669], ["Te", "2a", 0.3575, 0, 0.7596], ["S", "2a", 0.8784, 0, 0.7346], ["S", "4b", 0.3474, 0.2754, 0.2073]], "relaxed_in": "r²SCAN", "starting_structure": "a calculated one from the Open Quantum Materials Database"}, "values": {"host_band_gap_eV": 1.2, "stable_charges": [1, -1], "transition_levels": [{"charges": "+1/-1", "above_valence_band_eV": 0.75, "below_conduction_band_eV": 0.46}]}, "ground_state": {"method": "r²SCAN", "program": "our DFT code", "energy_above_hull_meV_per_atom": 41, "magnetic_order": "none"}, "notes_on_the_results": {"notes": ["Charges from +1 to −1 were calculated, in a supercell of 48 atoms whose images lie 10.4 Å apart. There, at one mean-value k-point, away from Γ, VASP relaxed twelve defect structures with PBEsol, and then, with r²SCAN, the best at each charge that the defect held. A relaxation stops, often at its first step in the second functional, once it is predicted to gain under 4 meV more in the first or 8 meV in the second, and that gain is counted. One that runs out of steps may have up to 50 meV left. The size correction (after Kumagai and Oba) uses a static permittivity of 11.2 to 11.7 by axis, from our DFT code's perturbation theory with r²SCAN. That functional gives this crystal a direct gap of only 0.50 eV, so the permittivity is a rough one, from a coarse k-mesh that avoids the points of high symmetry. Of two sites it is on the one that is lowest at a charge of +1, by 0.06 eV in PBEsol. Its other charges were started only there, and on another site its levels may differ.", "As the Fermi level rises through the gap, the defect's charge goes from +1 to −1. (+1/−1) lies 0.75 eV above the valence-band top and 0.46 eV below the conduction-band bottom. It takes more than one electron at once (negative U), and there the charge 0 lies 0.44 eV higher by a hydrogen-like estimate.", "Counting from the valence-band top, the study from r²SCAN's energies, in the same gap, has (+1/−1) at 0.64 eV.", "At a charge of +1, it has 1 Ge at 1.83 Å and 1 Cd at 2.37 Å, where S had 1 Ge at 2.27 Å, 2 Cu at 2.29 Å and 1 Cd at 2.55 Å (of which 2 Cu are now 3.64 to 3.67 Å away), and lies 1.0 Å off the site. At a charge of −1, it has 2 Cu at 2.10 Å and 1 Cd at 2.41 Å, where S had 1 Ge at 2.27 Å, 2 Cu at 2.29 Å and 1 Cd at 2.55 Å (of which 1 Ge is now 2.94 Å away), and lies 0.9 Å off the site."], "on_the_method": {"known_error": "Twenty donors' levels were 0.13 eV from measured ones on average, but the eight deeper than 0.1 eV were 0.3 off and the worst 1.2."}}, "run_times": {"this_property": ["Our DFT code, r²SCAN single point (8 atoms, 60 k-points): 6 s on 4 vCPUs (AMD EPYC).", "Our DFT code, HSE06 single point with band energies (8 atoms, 80 k-points, bands at 1 k-point): 44 s on 16 vCPUs (AMD EPYC).", "Our DFT code, r²SCAN single point with band energies (8 atoms, 5×5×5 k-mesh, bands at 4 k-points): 11 s on 4 vCPUs (AMD EPYC).", "Our DFT code, r²SCAN DFPT permittivity and Born charges with their ground state (8 atoms, 48 k-points): 69 s on 16 vCPUs (AMD EPYC).", "Our DFT code, r²SCAN DFPT Γ-point phonons with their ground state (8 atoms, 48 k-points): 9.9 min on 16 vCPUs (AMD EPYC).", "pydefect, finite-size charge corrections, 18 runs: 2 to 4 s each on 4 vCPUs, summing to 45 s.", "Its runs, timed or not, include those on the perfect crystal, and the semilocal search for the defect's structures."]}}